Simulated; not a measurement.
{"formula": "TlMgTeI", "space_group": "P3m1", "property": "Bader charges", "method": {"name": "r²SCAN+rVV10, with Bader's analysis of the density", "program": "our DFT code", "known_error": "In our tests on over 100 crystals, our DFT code's and VASP's mean charges of an element differed by 0.01 e in the median, and by about 0.3 e at most, in perchlorates, where our DFT code's match a calculation with all the electrons."}, "notes": ["A Bader charge is not an oxidation state: in a salt it's usually smaller, and in an alloy it also counts how the atoms share the space.", "Our own script averages the atoms' charges, and gives any maximum of the density on a bond between two like atoms of a non-metal or metalloid to those atoms.", "The values leave out spin–orbit coupling.", "The remaining notes are on the crystal's structure and ground state.", "Without spin–orbit coupling, the gap in r²SCAN+rVV10 of a halide of Tl or Pb is typically about 10% too narrow.", "With spin–orbit coupling a gap in r²SCAN+rVV10 is usually too narrow, so it needn't be nearer the real one than the gap without."], "values": {"mean_charges_e": {"Tl": 0.54, "Mg": 1.61, "Te": -1.45, "I": -0.71}, "mean_basin_volumes_Å3": {"Tl": 32.9, "Mg": 7.7, "Te": 54.4, "I": 53.1}}, "structure": {"cell": {"a": 4.543, "c": 8.291}, "sites": [["Tl", "1a", 0, 0, 0], ["Mg", "1b", "1/3", "2/3", 0.4072], ["Te", "1c", "2/3", "1/3", 0.2857], ["I", "1b", "1/3", "2/3", 0.7385]], "relaxed_in": "r²SCAN+rVV10", "starting_structure": "a calculated one from the Alexandria database"}, "ground_state": {"method": "r²SCAN+rVV10", "program": "our DFT code", "energy_above_hull_meV_per_atom": 55, "magnetic_order": "none"}, "run_times": {"this_property": ["Our DFT code, r²SCAN+rVV10 single point with Bader charges (4 atoms, 320 k-points): 20 s on 4 vCPUs (Intel Xeon)."]}}